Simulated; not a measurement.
{"formula": "Ba3EuRu2O9", "space_group": "P6_3/mmc", "property": "electronic permittivity and Born charges", "method": {"name": "HSE06 perturbation theory, with the ions held, on the structure from r²SCAN", "program": "dft", "known_error": "In our tests of HSE06 on 15 magnetic insulators, beside four in which it gave no value or didn't finish, the electronic permittivity was typically 6% from the measured one, and no crystal's mean error was much over 10%, except in two compounds of Eu, whose values were 20 and 51% too high, but no tested crystal had a moment on a 4d or 5d metal."}, "notes": ["HSE06, or a U, can also open a gap in a crystal that is really a metal, and an insulator's response then doesn't apply to it.", "The remaining notes are on the crystal's structure and ground state.", "r²SCAN puts Eu's filled 4f levels too high, which narrows the gap of a compound of divalent Eu or closes it, and its volume can be 5% too small. It also binds trivalent Eu too weakly, by about 0.6 eV for each Eu atom beyond its usual error, in our test against measurement.", "Without a U, r²SCAN can turn an insulating oxide or halide with moments into a metal.", "r²SCAN can give a metal moments that are too large, or that the real one lacks, and can choose the wrong order."], "caution": "Some of these results are doubtful; see the notes after them.", "values": {"electronic_permittivity": null, "refractive_index": null, "principal_refractive_indices": null, "birefringence": null, "reflectance_below_the_gap": null, "electronic_polarisability_Å3_per_formula_unit": null, "electronic_permittivity_tensor": null, "born_charges_e": null}, "structure": {"cell": {"a": 5.938, "c": 14.748}, "sites": [["Ba", "2b", 0, 0, 0.25], ["Ba", "4f", "1/3", "2/3", 0.1025], ["Eu", "2a", 0, 0, 0], ["Ru", "4f", "1/3", "2/3", 0.6619], ["O", "6h", 0.5125, 0.025, 0.25], ["O", "12k", 0.1774, 0.3548, 0.5918]], "relaxed_in": "r²SCAN", "starting_structure": "a calculated one from the Materials Project"}, "ground_state": {"method": "r²SCAN", "program": "dft", "energy_above_hull_meV_per_atom": 0, "magnetic_order": "ferrimagnetic", "kind_of_order_is_decided_in_this_method": false}, "notes_on_the_results": {"notes": ["No permittivity is given. In HSE06 this magnet came out with no gap, or almost none. Its states weren't searched in that functional, so that needn't be the lowest.", "The crystal has no gap in r²SCAN, and a separate run found one of 0.83 eV in HSE06. That gap is from a start with the d or f orbitals filled another way, which ends 46 meV per atom below the usual start, with no atom moved. A run from such a start needn't keep the magnetic order.", "The remaining notes are on the crystal's structure and ground state.", "Its Eu has a moment of about 6 μB, which marks it as trivalent, or nearly so. The real trivalent ion has no moment in its ground state, since its orbital moment, which is left out here, cancels its spin. r²SCAN also puts its one empty majority-spin 4f level at or just above the Fermi level, which closes any real gap or makes it far too narrow.", "The magnetic order is undecided, since the lowest states are too close to rank with confidence.", "The Ru ions lie on a symmetry axis and, by a rough count from the net moment, may have their d level partly filled, and no run started from a Jahn–Teller distortion that alternates from ion to ion. So r²SCAN could have missed a gap that needs such a distortion, or an order of the orbitals or charges.", "In its magnetic order, a distortion shifts atoms by up to 0.06 Å, which is averaged out in the structure that is given.", "The ground state leaves out spin–orbit coupling, which is strong on Ru, and can change or remove the moments, and with them the order and any gap."]}, "run_times": {"this_property": ["HSE06 single point (30 atoms, 36 k-points, spin-polarised): 2.3 h on 16 vCPUs (Intel Xeon)."]}}